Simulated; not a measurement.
{"formula": "FeZrCl6", "space_group": "C2/c", "property": "infrared spectrum", "method": {"name": "r²SCAN+U+rVV10 (U = 2.5 eV on Fe), from the harmonic vibrations at Γ and the Born charges, with those charges from Berry phases, and with the electronic permittivity in HSE06", "program": "dft", "known_error": "In our tests of r²SCAN on 200 measured infrared and Raman lines of 41 crystals, half of the frequencies were within 1.6% and nine in ten within 7%, soft ones worst, but no intensity was compared with a measurement; none of those tests was on a magnet."}, "notes": ["By symmetry, the optical modes are 11Ag + 13Bg, seen in Raman spectra alone; and 10Au + 11Bu, seen in infrared spectra alone.", "Only a few kinds of bond are examined in naming a mode's motion, so it may also stretch others.", "The lines are at their harmonic, transverse frequencies, and a negative one is imaginary. Stability away from Γ wasn't calculated. Intensities are areas, averaged over directions and for a mole of the formula as it's written. A relative one has the largest as 100, and is null where symmetry forbids the line. Brackets give the direction of the field that is absorbed. Only the main shares of the kinetic energy are given.", "The remaining notes are on the crystal's structure and ground state.", "The crystal's structure is within 0.1 Å of space group P-31c.", "In our tests on five chlorides and bromides, the gap in r²SCAN with a U was up to 1.5 eV too narrow.", "r²SCAN+U+rVV10 can choose the wrong magnetic order, or give one to a crystal that really has none.", "With a U, an order of the d orbitals can distort a crystal far more than it really does."], "caution": "Some of these results are doubtful; see the notes after them.", "values": {"infrared_active_lines": 21, "strongest_line_cm-1": null, "as_calculated_for_the_unstable_structure": {"strongest_line_cm-1": 220, "its_intensity_km_per_mol": 350, "total_intensity_km_per_mol": 1968, "highest_polar_longitudinal_frequency_cm-1": 359, "lines": [{"frequency_cm-1": -196, "symmetry": "Bu (⊥ b)", "relative_intensity": 61, "raman_active": false, "kinetic_energy": "Cl 58%, Zr 28%"}, {"frequency_cm-1": -195, "symmetry": "Bg", "relative_intensity": null, "raman_active": true, "kinetic_energy": "Cl 57%, Zr 28%, Fe 15%"}, {"frequency_cm-1": 27, "symmetry": "Ag", "relative_intensity": null, "raman_active": true, "kinetic_energy": "Cl 57%, Zr 26%, Fe 17%"}, {"frequency_cm-1": 27, "symmetry": "Bg", "relative_intensity": null, "raman_active": true, "kinetic_energy": "Cl 57%, Zr 26%, Fe 17%"}, {"frequency_cm-1": 55, "symmetry": "Bg", "relative_intensity": null, "raman_active": true, "kinetic_energy": "Cl 55%, Zr 26%, Fe 20%"}, {"frequency_cm-1": 81, "symmetry": "Bu (⊥ b)", "relative_intensity": 0, "raman_active": false, "kinetic_energy": "Cl 42%, Fe 34%, Zr 25%"}, {"frequency_cm-1": 82, "symmetry": "Bg", "relative_intensity": null, "raman_active": true, "kinetic_energy": "Cl 70%, Fe 17%"}, {"frequency_cm-1": 86, "symmetry": "Ag", "relative_intensity": null, "raman_active": true, "kinetic_energy": "Cl 99%"}, {"frequency_cm-1": 89, "symmetry": "Au (∥ b)", "relative_intensity": 0, "raman_active": false, "kinetic_energy": "Cl 99%"}, {"frequency_cm-1": 89, "symmetry": "Bu (⊥ b)", "relative_intensity": 0, "raman_active": false, "kinetic_energy": "Cl 75%, Fe 16%"}, {"frequency_cm-1": 89, "symmetry": "Bg", "relative_intensity": null, "raman_active": true, "kinetic_energy": "Cl 46%, Fe 29%, Zr 24%"}, {"frequency_cm-1": 99, "symmetry": "Bg", "relative_intensity": null, "raman_active": true, "kinetic_energy": "Cl 97%"}, {"frequency_cm-1": 99, "symmetry": "Bu (⊥ b)", "relative_intensity": 1, "raman_active": false, "kinetic_energy": "Cl 93%"}, {"frequency_cm-1": 119, "symmetry": "Ag", "relative_intensity": null, "raman_active": true, "kinetic_energy": "Cl 81%, Zr 18%"}, {"frequency_cm-1": 121, "symmetry": "Au (∥ b)", "relative_intensity": 24, "raman_active": false, "kinetic_energy": "Cl 86%"}, {"frequency_cm-1": 124, "symmetry": "Au (∥ b)", "relative_intensity": 10, "raman_active": false, "kinetic_energy": "Cl 94%"}, {"frequency_cm-1": 127, "symmetry": "Ag", "relative_intensity": null, "raman_active": true, "kinetic_energy": "Cl 99%"}, {"frequency_cm-1": 128, "symmetry": "Bu (⊥ b)", "relative_intensity": 25, "raman_active": false, "kinetic_energy": "Cl 65%, Fe 35%"}, {"frequency_cm-1": 128, "symmetry": "Bg", "relative_intensity": null, "raman_active": true, "kinetic_energy": "Cl 70%, Fe 29%"}, {"frequency_cm-1": 144, "symmetry": "Au (∥ b)", "relative_intensity": 0, "raman_active": false, "kinetic_energy": "Fe 41%, Cl 34%, Zr 25%"}, {"frequency_cm-1": 145, "symmetry": "Ag", "relative_intensity": null, "raman_active": true, "kinetic_energy": "Fe 45%, Cl 36%, Zr 20%"}, {"frequency_cm-1": 154, "symmetry": "Bu (⊥ b)", "relative_intensity": 1, "raman_active": false, "kinetic_energy": "Cl 75%, Zr 21%"}, {"frequency_cm-1": 154, "symmetry": "Bg", "relative_intensity": null, "raman_active": true, "kinetic_energy": "Cl 74%, Zr 18%"}, {"frequency_cm-1": 159, "symmetry": "Au (∥ b)", "relative_intensity": 0, "raman_active": false, "kinetic_energy": "Cl 94%"}, {"frequency_cm-1": 163, "symmetry": "Ag", "relative_intensity": null, "raman_active": true, "kinetic_energy": "Cl 96%"}, {"frequency_cm-1": 206, "symmetry": "Bu (⊥ b)", "relative_intensity": 78, "raman_active": false, "kinetic_energy": "Cl 72%, Fe 24%", "motion": "stretches Fe–Cl"}, {"frequency_cm-1": 208, "symmetry": "Bg", "relative_intensity": null, "raman_active": true, "kinetic_energy": "Cl 72%, Fe 23%", "motion": "stretches Fe–Cl"}, {"frequency_cm-1": 220, "symmetry": "Bu (⊥ b)", "relative_intensity": 12, "raman_active": false, "kinetic_energy": "Cl 75%, Fe 25%", "motion": "stretches Fe–Cl"}, {"frequency_cm-1": 220, "symmetry": "Au (∥ b)", "relative_intensity": 100, "raman_active": false, "kinetic_energy": "Cl 70%, Fe 26%", "motion": "stretches Fe–Cl"}, {"frequency_cm-1": 221, "symmetry": "Ag", "relative_intensity": null, "raman_active": true, "kinetic_energy": "Cl 70%, Fe 25%", "motion": "stretches Fe–Cl"}, {"frequency_cm-1": 222, "symmetry": "Bg", "relative_intensity": null, "raman_active": true, "kinetic_energy": "Cl 77%, Fe 22%", "motion": "stretches Fe–Cl"}, {"frequency_cm-1": 236, "symmetry": "Au (∥ b)", "relative_intensity": 1, "raman_active": false, "kinetic_energy": "Cl 100%", "motion": "stretches Fe–Cl"}, {"frequency_cm-1": 239, "symmetry": "Ag", "relative_intensity": null, "raman_active": true, "kinetic_energy": "Cl 100%", "motion": "stretches Fe–Cl"}, {"frequency_cm-1": 250, "symmetry": "Bg", "relative_intensity": null, "raman_active": true, "kinetic_energy": "Cl 94%", "motion": "stretches Zr–Cl"}, {"frequency_cm-1": 250, "symmetry": "Bu (⊥ b)", "relative_intensity": 22, "raman_active": false, "kinetic_energy": "Cl 93%", "motion": "stretches Zr–Cl"}, {"frequency_cm-1": 267, "symmetry": "Ag", "relative_intensity": null, "raman_active": true, "kinetic_energy": "Cl 95%", "motion": "stretches Zr–Cl"}, {"frequency_cm-1": 270, "symmetry": "Au (∥ b)", "relative_intensity": 9, "raman_active": false, "kinetic_energy": "Cl 95%", "motion": "stretches Zr–Cl"}, {"frequency_cm-1": 301, "symmetry": "Bg", "relative_intensity": null, "raman_active": true, "kinetic_energy": "Cl 78%, Zr 19%", "motion": "stretches Zr–Cl"}, {"frequency_cm-1": 303, "symmetry": "Bu (⊥ b)", "relative_intensity": 62, "raman_active": false, "kinetic_energy": "Cl 77%, Zr 20%", "motion": "stretches Zr–Cl"}, {"frequency_cm-1": 307, "symmetry": "Ag", "relative_intensity": null, "raman_active": true, "kinetic_energy": "Cl 69%, Zr 26%", "motion": "stretches Zr–Cl"}, {"frequency_cm-1": 309, "symmetry": "Au (∥ b)", "relative_intensity": 63, "raman_active": false, "kinetic_energy": "Cl 71%, Zr 25%", "motion": "stretches Zr–Cl"}, {"frequency_cm-1": 320, "symmetry": "Bu (⊥ b)", "relative_intensity": 83, "raman_active": false, "kinetic_energy": "Cl 58%, Zr 34%", "motion": "stretches Zr–Cl"}, {"frequency_cm-1": 323, "symmetry": "Au (∥ b)", "relative_intensity": 6, "raman_active": false, "kinetic_energy": "Cl 97%", "motion": "stretches Zr–Cl"}, {"frequency_cm-1": 326, "symmetry": "Ag", "relative_intensity": null, "raman_active": true, "kinetic_energy": "Cl 99%", "motion": "stretches Zr–Cl"}, {"frequency_cm-1": 357, "symmetry": "Bg", "relative_intensity": null, "raman_active": true, "kinetic_energy": "Cl 55%, Zr 36%", "motion": "stretches Zr–Cl"}]}}, "structure": {"cell": {"a": 6.286, "b": 10.877, "c": 11.71, "beta": 90.19}, "sites": [["Fe", "4e", 0, 0.0005, 0.25], ["Zr", "4e", 0, 0.3366, 0.25], ["Cl", "8f", 0.1466, 0.1677, 0.3698], ["Cl", "8f", 0.1738, 0.49, 0.3731], ["Cl", "8f", 0.175, 0.1577, 0.8698]], "relaxed_in": "r²SCAN+U+rVV10 (U = 2.5 eV on Fe)", "starting_structure": "a measured one from the Crystallography Open Database"}, "ground_state": {"method": "r²SCAN+U+rVV10", "program": "dft", "energy_above_hull_meV_per_atom": 0, "magnetic_order": "antiferromagnetic", "kind_of_order_is_decided_in_this_method": false}, "notes_on_the_results": {"notes": ["The field's k-mesh was a little too coarse. So HSE06's response is corrected by half of the change that PBEsol+U shows from that mesh to a converged one, since HSE06's electronic permittivity changed by about that share in our tests. Uncorrected, the mean electronic permittivity is 3.33. In our tests HSE06's electronic permittivity was 5% below the measured one in MnO, and 7 to 25% below PBEsol+U's in four oxides.", "The second strongest line, at 320 cm⁻¹, is 83% as strong as the strongest, so a small error could make them change places. No line or strength counts as a value, since the structure is unstable.", "The Born charges, as means over directions and each element's atoms, are 1.91 for Fe, 4.98 for Zr and −1.15 for Cl. A line's dipole needn't follow from the mean Born charges, since their principal values run from 1.29 to 2.56 for Fe, from 3.56 to 6.25 for Zr and from −2.32 to −0.40 for Cl.", "An imaginary frequency means that in r²SCAN+U+rVV10 the crystal would distort along that vibration. Moving the atoms along the vibration at 196i cm⁻¹ would lower the space group to Cc.", "The remaining notes are on the crystal's structure and ground state.", "The crystal's relaxation began in space group P-31c with 16 atoms in the primitive cell, and didn't keep that symmetry.", "The magnetic order is undecided, since the lowest states are too close to rank with confidence.", "The gap depends on the order: in r²SCAN+U+rVV10 and on the same k-points, another state, with a net moment of 4.0 μB per formula unit, has a gap that is 0.06 eV narrower."]}, "run_times": {"this_property": ["r²SCAN+U+rVV10 finite-difference Γ-point phonons with their ground state (16 atoms, 42 k-points, spin-polarised): 49 min on 16 vCPUs (Intel Xeon).", "r²SCAN+U+rVV10 single point with Berry-phase polarisation, 25 runs (16 atoms, 75 k-points, spin-polarised): 24 s to 2.6 min each on 16 vCPUs, summing to 40 min.", "HSE06 single point (16 atoms, 12 k-points, spin-polarised): 6.9 min on 16 vCPUs (Intel Xeon).", "HSE06 DFPT permittivity and Born charges with their ground state (16 atoms, 12 k-points, spin-polarised): 1.7 h on 32 vCPUs (Intel Xeon).", "PBEsol+U single point, 2 runs (16 atoms, 24 k-points, spin-polarised): 11 to 16 s each on 4 vCPUs (AMD EPYC 9R45).", "PBEsol+U search for the lowest filling of the orbitals, 2 runs (16 atoms, 12 k-points, spin-polarised, light settings): 11 to 85 s each on 4 vCPUs (Intel Xeon).", "PBEsol+U single point (16 atoms, 108 k-points, spin-polarised): 33 s on 16 vCPUs (Intel Xeon).", "PBEsol+U single point, 2 runs (16 atoms, 18 k-points, spin-polarised, light settings): 12 s each on 4 vCPUs (Intel Xeon).", "PBEsol+U single point with band energies, 2 runs (16 atoms, 108 k-points, spin-polarised): 27 s (bands at 46 k-points) and 44 s (bands at 61 k-points) on 16 vCPUs.", "PBEsol+U DFPT permittivity and Born charges with their ground state, 2 runs (16 atoms, spin-polarised): 2.2 min (12 k-points) and 5.2 min (42 k-points, 128-point k-mesh for the field's response in a reduced basis) on 16 vCPUs (Intel Xeon).", "Together these used 84 vCPU-hours."]}}